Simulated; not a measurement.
{"formula": "Ba2GaF8", "space_group": "P-1", "property": "shifts of the vibrations at Γ with pressure", "method": {"name": "harmonic modes at Γ, from force constants by displacements in r²SCAN, in cells with 2% less and more volume, with the shape and atoms relaxed, in the same magnetic order", "program": "The DFT code, with our own scripts for the modes and their slopes", "known_error": "In our only test on a metal, Sb, the slope was nearly twice the measured one, while in 14 insulators without moments, half of 62 measured slopes, all under 10 cm⁻¹ per GPa, were met within 0.4."}, "notes": ["A Grüneisen parameter is −d ln ν/d ln V, and a slope is that times the frequency over the bulk modulus, both at zero pressure and 0 K.", "In our tests, two codes' Grüneisen parameters differed by up to 0.15 for lines above 170 cm⁻¹, and mostly by up to 0.4 for those from 90 to 150, and none under 90 was compared. For a line near 90 cm⁻¹ that pressure softens fast, they were −5.9 and −4.4.", "In our tests on 20 non-magnetic metals in r²SCAN, 1.5 times the k-points along each axis changed the highest line's Grüneisen parameter by 3% or less in 18, and by 10 and 14% in the other two.", "The cell's angles change too, so the axes' changes needn't add up to the volume's.", "The k-points can move a metal's low modes far: in our tests a denser mesh raised one by half in one metal, and made a large imaginary one real in another.", "Wavevectors q are in the reciprocal axes of the conventional cell.", "The remaining notes are on the crystal's structure and ground state.", "r²SCAN can give a metal moments that are too large, or that the real one lacks, and can choose the wrong order."], "caution": "Some of these results are doubtful; see the notes after them.", "values": {"highest_mode_slope_cm-1_per_GPa": 4.9, "highest_mode_gruneisen_parameter": 0.49, "least_gruneisen_parameter_of_modes_from_50_cm-1": 0.35, "modes": [{"frequency_cm-1": 71, "symmetry": "Ag", "allowed_in": "Raman", "gruneisen_parameter": 2.7, "slope_cm-1_per_GPa": 3.6, "kinetic_energy_and_motion": "Ba 63%, F 37%"}, {"frequency_cm-1": 79, "symmetry": "Ag", "allowed_in": "Raman", "gruneisen_parameter": 1.0, "slope_cm-1_per_GPa": 1.4, "kinetic_energy_and_motion": "Ba 82%, F 18%"}, {"frequency_cm-1": 86, "symmetry": "Au", "allowed_in": "infrared", "gruneisen_parameter": 2.0, "slope_cm-1_per_GPa": 3.3, "kinetic_energy_and_motion": "F 48%, Ga 31%, Ba 21%"}, {"frequency_cm-1": 97, "symmetry": "Au", "allowed_in": "infrared", "gruneisen_parameter": 1.9, "slope_cm-1_per_GPa": 3.5, "kinetic_energy_and_motion": "F 48%, Ba 35%, Ga 16%"}, {"frequency_cm-1": 101, "symmetry": "Ag", "allowed_in": "Raman", "gruneisen_parameter": 3.0, "slope_cm-1_per_GPa": 5.7, "kinetic_energy_and_motion": "F 57%, Ba 43%"}, {"frequency_cm-1": 105, "symmetry": "Ag", "allowed_in": "Raman", "gruneisen_parameter": 1.9, "slope_cm-1_per_GPa": 3.8, "kinetic_energy_and_motion": "Ba 69%, F 31%"}, {"frequency_cm-1": 117, "symmetry": "Au", "allowed_in": "infrared", "gruneisen_parameter": 2.9, "slope_cm-1_per_GPa": 6.4, "kinetic_energy_and_motion": "F 50%, Ba 34%, Ga 17%"}, {"frequency_cm-1": 123, "symmetry": "Ag", "allowed_in": "Raman", "gruneisen_parameter": 2.8, "slope_cm-1_per_GPa": 6.6, "kinetic_energy_and_motion": "F 87%"}, {"frequency_cm-1": 143, "symmetry": "Au", "allowed_in": "infrared", "gruneisen_parameter": 1.9, "slope_cm-1_per_GPa": 5.2, "kinetic_energy_and_motion": "F 74%, Ba 23%"}, {"frequency_cm-1": 145, "symmetry": "Ag", "allowed_in": "Raman", "gruneisen_parameter": 1.8, "slope_cm-1_per_GPa": 4.9, "kinetic_energy_and_motion": "F 86%"}, {"frequency_cm-1": 150, "symmetry": "Au", "allowed_in": "infrared", "gruneisen_parameter": 2.5, "slope_cm-1_per_GPa": 7.2, "kinetic_energy_and_motion": "F 92%"}, {"frequency_cm-1": 157, "symmetry": "Ag", "allowed_in": "Raman", "gruneisen_parameter": 2.5, "slope_cm-1_per_GPa": 7.4, "kinetic_energy_and_motion": "F 93%; turns GaF₆ groups"}, {"frequency_cm-1": 165, "symmetry": "Au", "allowed_in": "infrared", "gruneisen_parameter": 2.3, "slope_cm-1_per_GPa": 7.2, "kinetic_energy_and_motion": "F 92%"}, {"frequency_cm-1": 173, "symmetry": "Ag", "allowed_in": "Raman", "gruneisen_parameter": 1.38, "slope_cm-1_per_GPa": 4.5, "kinetic_energy_and_motion": "F 97%"}, {"frequency_cm-1": 187, "symmetry": "Au", "allowed_in": "infrared", "gruneisen_parameter": 1.1, "slope_cm-1_per_GPa": 3.9, "kinetic_energy_and_motion": "F 91%; bends GaF₆ groups"}, {"frequency_cm-1": 200, "symmetry": "Au", "allowed_in": "infrared", "gruneisen_parameter": 0.81, "slope_cm-1_per_GPa": 3.1, "kinetic_energy_and_motion": "F 93%; bends GaF₆ groups"}, {"frequency_cm-1": 214, "symmetry": "Ag", "allowed_in": "Raman", "gruneisen_parameter": 2.32, "slope_cm-1_per_GPa": 9.4, "kinetic_energy_and_motion": "F 97%"}, {"frequency_cm-1": 223, "symmetry": "Au", "allowed_in": "infrared", "gruneisen_parameter": 0.8, "slope_cm-1_per_GPa": 3.4, "kinetic_energy_and_motion": "F 71%, Ga 28%; bends GaF₆ groups"}, {"frequency_cm-1": 233, "symmetry": "Au", "allowed_in": "infrared", "gruneisen_parameter": 0.73, "slope_cm-1_per_GPa": 3.2, "kinetic_energy_and_motion": "F 73%, Ga 26%; bends GaF₆ groups"}, {"frequency_cm-1": 250, "symmetry": "Au", "allowed_in": "infrared", "gruneisen_parameter": 1.0, "slope_cm-1_per_GPa": 4.7, "kinetic_energy_and_motion": "F 72%, Ga 28%; bends GaF₆ groups"}, {"frequency_cm-1": 251, "symmetry": "Ag", "allowed_in": "Raman", "gruneisen_parameter": 0.57, "slope_cm-1_per_GPa": 2.7, "kinetic_energy_and_motion": "F 99%; bends GaF₆ groups"}, {"frequency_cm-1": 271, "symmetry": "Ag", "allowed_in": "Raman", "gruneisen_parameter": 0.87, "slope_cm-1_per_GPa": 4.5, "kinetic_energy_and_motion": "F 99%; bends GaF₆ groups"}, {"frequency_cm-1": 271, "symmetry": "Au", "allowed_in": "infrared", "gruneisen_parameter": 0.35, "slope_cm-1_per_GPa": 1.8, "kinetic_energy_and_motion": "F 55%, Ga 44%; bends GaF₆ groups"}, {"frequency_cm-1": 297, "symmetry": "Ag", "allowed_in": "Raman", "gruneisen_parameter": 0.99, "slope_cm-1_per_GPa": 5.5, "kinetic_energy_and_motion": "F 100%; bends GaF₆ groups"}, {"frequency_cm-1": 323, "symmetry": "Ag", "allowed_in": "Raman", "gruneisen_parameter": 0.93, "slope_cm-1_per_GPa": 5.7, "kinetic_energy_and_motion": "F 100%; stretches Ga–F antisymmetrically"}, {"frequency_cm-1": 376, "symmetry": "Ag", "allowed_in": "Raman", "gruneisen_parameter": 0.71, "slope_cm-1_per_GPa": 5.0, "kinetic_energy_and_motion": "F 100%; stretches Ga–F antisymmetrically"}, {"frequency_cm-1": 391, "symmetry": "Au", "allowed_in": "infrared", "gruneisen_parameter": 0.59, "slope_cm-1_per_GPa": 4.4, "kinetic_energy_and_motion": "F 91%; stretches Ga–F antisymmetrically"}, {"frequency_cm-1": 487, "symmetry": "Au", "allowed_in": "infrared", "gruneisen_parameter": 0.8, "slope_cm-1_per_GPa": 7.4, "kinetic_energy_and_motion": "F 80%, Ga 20%; stretches Ga–F antisymmetrically"}, {"frequency_cm-1": 506, "symmetry": "Au", "allowed_in": "infrared", "gruneisen_parameter": 0.67, "slope_cm-1_per_GPa": 6.4, "kinetic_energy_and_motion": "F 80%, Ga 20%; stretches Ga–F antisymmetrically"}, {"frequency_cm-1": 529, "symmetry": "Ag", "allowed_in": "Raman", "gruneisen_parameter": 0.49, "slope_cm-1_per_GPa": 4.9, "kinetic_energy_and_motion": "F 100%; stretches Ga–F symmetrically"}], "bulk_modulus_GPa": 53, "percent_change_of_axes_for_1_percent_of_volume": {"a": 0.33, "b": 0.26, "c": 0.38}}, "structure": {"cell": {"a": 4.833, "b": 4.963, "c": 7.27, "alpha": 103.61, "beta": 105.49, "gamma": 94.97}, "sites": [["Ba", "2i", 0.294, 0.3308, 0.6906], ["Ga", "1a", 0, 0, 0], ["F", "2i", 0.0111, 0.7954, 0.7416], ["F", "2i", 0.1759, 0.7474, 0.1292], ["F", "2i", 0.3011, 0.7687, 0.5132], ["F", "2i", 0.3586, 0.2233, 0.0447]], "relaxed_in": "r²SCAN", "starting_structure": "a calculated one from the Alexandria database"}, "ground_state": {"method": "r²SCAN", "program": "dft", "energy_above_hull_meV_per_atom": 68, "magnetic_order": "ferromagnetic"}, "notes_on_the_results": {"notes": ["If it's really a metal, free electrons largely hide the infrared lines.", "Its harmonic spectrum, by frozen waves, has a mode of 51i cm⁻¹ at q = (0, 1/2, 1/2), so the crystal may distort at 0 K, and all of this is for the undistorted structure. r²SCAN can invent an imaginary mode in a magnetic metal: in our test it gave a stable ferromagnet (hcp Co) a large one, in two programs.", "The remaining notes are on the crystal's structure and ground state.", "The ground state's Fermi level lies about 0.2 eV below a gap of about 7.4 eV, with 1 hole between them for every 11 atoms. The crystal's carriers and moments are those of holes in its anions' p bands. A functional without exact exchange spreads such holes too far, and so can a hybrid on the same symmetric structure. A real crystal would probably trap them, on single anions or in bonds between two, and not be a magnetic metal."]}, "run_times": {"this_property": ["r²SCAN relaxation in a fixed cell, 11 runs (11 atoms, 630 k-points, spin-polarised): from 56 s (2 steps) to 1.7 min (4 steps) on 16 vCPUs (AMD EPYC), summing to 14 min.", "r²SCAN finite-difference Γ-point phonons with their ground state, 3 runs (11 atoms, 630 k-points, spin-polarised): 49 to 67 min each on 16 vCPUs (Intel Xeon), summing to 2.8 h.", "Together these used 48 vCPU-hours."]}}